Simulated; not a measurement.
{"formula": "Rb2TlAgBr6", "space_group": "P2_1/c", "property": "Bader charges", "method": {"name": "r²SCAN+rVV10, with Bader's analysis of the density", "program": "our DFT code", "known_error": "In our tests on over 100 crystals, our DFT code's and VASP's mean charges of an element differed by 0.01 e in the median, and by about 0.3 e at most, in perchlorates, where our DFT code's match a calculation with all the electrons."}, "notes": ["A Bader charge is not an oxidation state: in a salt it's usually smaller, and in an alloy it also counts how the atoms share the space.", "Our own script averages the atoms' charges, and gives any maximum of the density on a bond between two like atoms of a non-metal or metalloid to those atoms.", "The values leave out spin–orbit coupling.", "The remaining notes are on the crystal's structure and ground state.", "r²SCAN+rVV10 puts Cu's and Ag's filled d levels too high, so such a compound's gap is typically 1 to 2 eV too narrow, and can close."], "caution": "The crystal's structure or ground state is in some doubt; see the notes after the results.", "structure": {"cell": {"a": 7.486, "b": 7.829, "c": 13.253, "beta": 123.95}, "sites": [["Rb", "4e", 0.2745, 0.0691, 0.7501], ["Tl", "2a", 0, 0, 0], ["Ag", "2d", 0.5, 0, 0.5], ["Br", "4e", 0.1854, 0.5042, 0.7483], ["Br", "4e", 0.2291, 0.6972, 0.0292], ["Br", "4e", 0.3355, 0.1983, 0.033]], "relaxed_in": "r²SCAN+rVV10", "starting_structure": "a calculated one from the Alexandria database"}, "values": {"mean_charges_e": {"Rb": 0.86, "Tl": 1.09, "Ag": 0.58, "Br": -0.56}, "mean_basin_volumes_Å3": {"Rb": 28.9, "Tl": 20.1, "Ag": 18.8, "Br": 37.5}}, "ground_state": {"method": "r²SCAN+rVV10", "program": "our DFT code", "energy_above_hull_meV_per_atom": 0, "magnetic_order": "none"}, "notes_on_the_results": {"notes": ["The remaining notes are on the crystal's structure and ground state.", "Learned potentials relaxed some other structures of this formula and put them higher, and DFT didn't calculate them, so one may still be lower."]}, "run_times": {"this_property": ["Our DFT code, r²SCAN+rVV10 single point with Bader charges (20 atoms, 75 k-points): 31 s on 16 vCPUs (Intel Xeon)."]}}